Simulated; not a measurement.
{"molecule": "Rh(iPr-amd)(C2H4)", "what": "The cross section and rate for the ionisation of (N,N'-diisopropylacetamidinato)(ethylene)rhodium by electrons, with its polarisability, in the gas", "formula": "C10H21N2Rh", "ligands": {"iPr-amd": "N,N'-diisopropylacetamidinato", "C2H4": "ethylene"}, "about": "Each species is calculated as one molecule in vacuum, in its lowest form found. Molecules are chosen to fill series, and some have never been made.", "series": ["The ions of Rh(C2H4)X, in the gas"], "method": {"structure": "The lowest form found of the neutral, a singlet, from starts that the learned potential OrbMol-v2 proposed. It was relaxed in ωB97X-D3(BJ), in PySCF.", "cross_section": "The binary-encounter-Bethe (BEB) model of Kim and Rudd (Phys. Rev. A 50, 3954), a formula with no fitted constant, on the binding and kinetic energies of Hartree–Fock orbitals from PySCF 2.15.1. Those are in def2-TZVP. The level with the largest share (62%) of the orbital that ωB97X-D3(BJ)'s ion lacks is moved to ωB97M-V's vertical ionisation energy, as is any that lies above that, and the others keep Hartree–Fock's energies, which are often too deep. The rates depend strongly on those levels, so they're rougher than the peak. It's the total over all the ions that a collision gives, but leaves out excitation followed by autoionisation. Orbitals of like energies are listed together. Atoms beyond Ne have that basis uncontracted, and SBKJC core potentials, after Huo and Kim (Chem. Phys. Lett. 319, 576). Ionisation from those cores is left out.", "on_G₀W₀'s_levels": "The same sum, on ωB97X-D3(BJ)'s orbitals in that basis, with their binding energies from PySCF's G₀W₀ (density-fitted, by analytic continuation), and with no level moved. Each estimates a band of the photoelectron spectrum, without spin–orbit coupling, though beyond about 20 eV a real band often breaks up into satellites. Levels that DFT puts deeper than 40 eV only keep DFT's energies, and are marked so. A level's make-up is Löwdin's, in the free atoms' orbitals.", "dipole_and_polarisability": "ωB97M-V without its VV10 term, in PySCF, with all electrons in x2c-TZVPPall and diffuse functions. The polarisability is the electronic part alone, from the dipole in small static fields."}, "checks_against_measurements": ["On 1 measured peak cross section of a transition metal's compound, BEB on Hartree–Fock's levels is off by 0.30 Å² (2.0%), but that is too few to judge. BEB on G₀W₀'s levels is off by 9.7%.", "The rates, and the cross sections away from the peak, aren't checked.", "On 23 measured first photoelectron bands of transition metals' compounds (mostly closed shells), G₀W₀ is off by a mean of 0.25 eV (2.6%) and at most 0.7 eV, which passes the limit of 5% that was set beforehand. Their deeper levels aren't checked.", "On 16 measured polarisabilities (of hydrides, halides, three metallocenes and OsO4), ωB97M-V is off by a mean of 0.31 Å³ (3.6%), which passes the limit of 6% that was set beforehand, as do its trends. It had no case like this one, so this counts as unchecked."], "doubts": ["Some of these results are doubtful; see the notes after them."], "vertical_ionisation_energy_eV": {"ωB97M-V": 6.66, "PBE0-D3(BJ)": 6.5, "r²SCAN-D4": 6.36, "B2GP-PLYP-D3(BJ)": 6.78}, "Hartree–Fock_orbitals_[binding_eV,kinetic_eV,electrons]": [[8.0, 54.6, 2, "moved to the ionisation energy"], [8.7, 64.4, 2], [9.2, 61.0, 2], [10.2, 59.3, 2], [10.5, 49.1, 2], [10.8, 67.0, 2], [11.7, 46.3, 2], [12.1, 39.8, 2], [12.4, 37.7, 2], [13.0, 38.7, 2], [13.2, 33.4, 4], [13.6, 29.5, 2], [13.8, 33.9, 4], [14.4, 29.3, 4], [14.5, 27.3, 2], [15.2, 28.9, 4], [15.7, 28.4, 2], [15.8, 33.3, 2], [16.1, 28.9, 2], [16.4, 26.0, 2], [16.9, 27.9, 4], [17.8, 33.1, 2], [18.3, 30.7, 2], [19.3, 36.2, 2], [20.8, 38.3, 2], [21.5, 33.7, 2], [22.6, 39.6, 2], [25.1, 34.9, 4], [26.8, 37.2, 2], [27.0, 42.6, 2], [27.7, 38.8, 2], [28.7, 37.6, 2], [31.4, 46.4, 2], [34.3, 48.7, 2], [63.0, 64.8, 6], [100.4, 43.2, 2], [305.7, 435.9, 20], [422.3, 601.9, 4]], "BEB_cross_section_Å²": {"8 eV": 0.316, "10 eV": 1.0, "12 eV": 2.22, "15 eV": 5.33, "20 eV": 12.7, "30 eV": 23.9, "50 eV": 33.5, "70 eV": 35.8, "100 eV": 35.1, "200 eV": 28.2, "500 eV": 16.7, "1000 eV": 10.2}, "its_peak": {"eV": 76, "Å²": 35.9}, "BEB_rate_coefficient_for_Maxwellian_electrons_m³_per_s": {"kT = 2 eV": {"value": 1.5e-15, "with_the_methods'_highest_and_lowest_ionisation_energies": [1.4e-15, 1.7e-15]}, "kT = 3 eV": {"value": 8.8e-15, "with_the_methods'_highest_and_lowest_ionisation_energies": [8.6e-15, 9.4e-15]}, "kT = 5 eV": {"value": 4.9e-14, "with_the_methods'_highest_and_lowest_ionisation_energies": [4.9e-14, 5.1e-14]}, "kT = 10 eV": {"value": 2.5e-13, "with_the_methods'_highest_and_lowest_ionisation_energies": [2.4e-13, 2.5e-13]}}, "on_G₀W₀'s_levels": {"G₀W₀_levels_[binding_eV,kinetic_eV,electrons,make-up]": [[6.8, 65.2, 4, "64% Rh 4d, 24% N 2p"], [7.8, 61.0, 2, "59% Rh 4d, 21% C 2p"], [7.9, 71.6, 2, "87% Rh 4d"], [8.5, 56.1, 2, "51% Rh 4d, 28% N 2p"], [9.6, 42.9, 2, "52% C 2p, 26% N 2p"], [10.6, 42.3, 2, "42% C 2p, 29% N 2p"], [11.2, 38.8, 2, "50% C 2p, 22% H 1s"], [11.4, 36.6, 2, "61% C 2p, 21% H 1s"], [12.2, 36.3, 4, "59% C 2p, 26% H 1s"], [12.3, 32.9, 4, "52% C 2p, 36% H 1s"], [12.6, 32.9, 2, "48% C 2p, 29% H 1s"], [12.8, 37.1, 2, "41% C 2p, 28% H 1s"], [13.6, 28.0, 2, "58% C 2p, 37% H 1s"], [13.6, 30.2, 4, "56% C 2p, 35% H 1s"], [14.2, 29.7, 4, "65% C 2p, 29% H 1s"], [14.2, 33.7, 2, "63% C 2p, 25% H 1s"], [14.6, 29.8, 2, "59% C 2p, 27% H 1s"], [15.1, 28.3, 4, "66% C 2p, 24% H 1s"], [15.3, 28.0, 4, "60% C 2p, 22% H 1s"], [16.1, 34.2, 2, "57% C 2p"], [16.6, 31.4, 2, "55% C 2p, 23% N 2p"], [17.3, 35.5, 2, "46% C 2p"], [18.7, 39.5, 2, "30% C 2p, 28% H 1s"], [18.9, 34.5, 2, "35% H 1s, 35% C 2s"], [20.1, 40.8, 2, "29% C 2s, 23% N 2p"], [22.2, 35.8, 4, "48% C 2s, 33% H 1s"], [23.5, 40.5, 6, "48% C 2s, 22% H 1s"], [24.9, 38.7, 2, "59% C 2s"], [26.7, 47.1, 2, "34% N 2s, 30% C 2s"], [28.9, 49.5, 2, "40% N 2s, 34% C 2s"], [54.9, 65.3, 4, "100% Rh 4p", "DFT's"], [55.7, 64.9, 2, "98% Rh 4p", "DFT's"], [88.5, 43.8, 2, "97% Rh 4s", "DFT's"], [279.7, 435.5, 20, "99% C 1s", "DFT's"], [391.7, 601.3, 4, "100% N 1s", "DFT's"]], "BEB_cross_section_Å²": {"8 eV": 0.524, "10 eV": 2.13, "12 eV": 4.12, "15 eV": 8.7, "20 eV": 17.8, "30 eV": 30.6, "50 eV": 40.6, "70 eV": 42.5, "100 eV": 41.2, "200 eV": 32.6, "500 eV": 19.1, "1000 eV": 11.6}, "its_peak": {"eV": 72, "Å²": 42.5}, "BEB_rate_coefficient_for_Maxwellian_electrons_m³_per_s": {"kT = 2 eV": 2.6e-15, "kT = 3 eV": 1.4e-14, "kT = 5 eV": 7.2e-14, "kT = 10 eV": 3.2e-13}, "agreement": "Its first level, at 6.74 eV, is 1% above ωB97M-V's vertical ionisation energy without its spin–orbit shift. Its peak is 19% above that on Hartree–Fock's levels, and its rate at kT = 3 eV is 63% above theirs."}, "in_ωB97M-V": {"dipole_moment_D": 2.34, "mean_polarisability_Å³": 26.1}, "atoms_in_ωB97X-D3(BJ)_Å": "Rh 0.000 0.000 0.000; C 2.458 -0.630 2.819; C 2.960 -0.268 1.418; C 3.316 1.214 1.319; N 1.958 -0.570 0.412; C 1.693 -1.782 -0.044; C 2.507 -3.022 0.218; N 0.574 -1.757 -0.772; C -0.175 -2.953 -1.123; C -1.078 -2.665 -2.321; C -0.969 -3.509 0.064; H 1.522 -0.088 3.032; H 3.197 -0.365 3.592; H 2.247 -1.708 2.900; H 3.877 -0.851 1.211; H 2.423 1.830 1.517; H 4.094 1.488 2.050; H 3.677 1.459 0.309; H 2.054 -3.616 1.026; H 2.549 -3.653 -0.681; H 3.532 -2.765 0.515; H 0.555 -3.720 -1.439; H -1.864 -1.945 -2.052; H -1.567 -3.588 -2.670; H -0.493 -2.239 -3.149; H -0.303 -3.785 0.897; H -1.671 -2.751 0.438; H -1.540 -4.405 -0.228; C -2.086 0.092 -0.092; C -1.514 0.762 -1.194; H -2.466 0.676 0.758; H -2.571 -0.882 -0.212; H -1.451 1.860 -1.188; H -1.511 0.322 -2.196", "notes_on_the_results": {"doubts": ["In B2GP-PLYP-D3(BJ), Rh(iPr-amd)(C2H4)⁺ at the neutral's structure slid away from the electronic state that it started in."]}, "run_times": ["ωB97X-D3(BJ) relaxations of a neutral species, with its vibrations, and its single points in four functionals and with spin–orbit coupling, and its ions at that structure, its Hartree–Fock orbitals and its dipole in small fields, in PySCF (34 atoms): 2,455 s on 16 vCPUs (AMD EPYC).", "ωB97X-D3(BJ) single points of a neutral and its cation, with the neutral's Hartree–Fock orbitals and G0W0 levels, in PySCF (34 atoms): 796 s on 32 vCPUs (AMD EPYC)."]}